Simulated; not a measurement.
{"material": "amorphous Tm₀.₈Ta₀.₂O₁.₇ on monolayer MoS₂", "family": "amorphous insulators on monolayer channels", "design": {"channel": "MoS2", "host": "Tm", "guest": "Ta", "share": 0.2, "nitrogen": 0}, "what": "one periodic stack of amorphous Tm₀.₈Ta₀.₂O₁.₇ and monolayer MoS₂, with two interfaces", "formula": "Mo12Ta8Tm32H8O72S24", "method": "A stack is periodic, with one perfect trigonal prismatic sheet of 12 formula units between the two faces of a film of the insulator. The film was melted and quenched alone by the learned potential PET-MAD, with every mass set to 25 u, and four hydrogens on each face, which extra anions balance (two H₂O in an oxide). Restraints kept it within 21 Å, the anions apart, and each hydrogen on an anion near its face. That potential, with D3's dispersion, laid the sheet on the film and set the stack's height. Then r²SCAN+rVV10 relaxed its atoms for up to about eight steps at Γ, and r²SCAN at one other k-point lined up the sheet and the film's middle by the potentials at their atoms. The insulator's edges are medians over 6 cells of the glass alone, which PET-MAD quenched and r²SCAN relaxed. They are from PBE0 with 1/ε∞ of exact exchange, in one snapshot of PET-MAD's zero-point and 300 K vibrations. The sheet is cut from the 2H crystal, as r²SCAN+rVV10 relaxes that. Its edges are the free sheet's in HSE06, each moved as spin–orbit coupling moves r²SCAN's. The code is our DFT code, but for the crystal, the spin–orbit shifts and the glass's ε∞, which are VASP's.", "check_against_measurements": {"summary": "This method failed its check, against 20 barriers for holes by photoemission on MoS₂ and WS₂ of one or more layers. A change of insulator was 1.31 eV off (root mean square), where 0.5 was allowed and predicting no change gives 1.28. The values were 1.0 eV off, and the worst, one each of TiO₂ and ZnO, 2.5 eV. Three changes of channel on silica were 0.95 eV off, against 0.57. Six conduction edges by internal photoemission were from 0.4 eV too low to 1.4 eV too high. These figures are from before hydrogen was tethered to the anions in the melt. The channel's gap, which the barrier for electrons subtracts, is unchecked, as are the density, the permittivity and the bonds.", "properties": {}}, "known_limit": "Where our DFT code holds a lanthanide's 4f shell in the core, it uses pslibrary's PAW files with an added f projector. That projector was set by agreement with VASP, so a repeat in VASP isn't wholly independent.", "caveats": ["The barriers rest on the dipoles of the film's faces, which the potential and the assumed amount of hydrogen set, and the standard errors leave that out. The potential feels no long-range field, and nothing keeps a film unpolarised. So a stack's barriers are for the film's middle, between faces whose own can differ by 2 eV. An insulator that is grown on a sheet may meet it quite differently, and its screening of the sheet's gap isn't included.", "A stack has a gap if r²SCAN gives it over 0.3 eV at its one k-point. The others are averaged in, and the mean is unsound if they are the majority.", "The learned potential treated Tm as Lu. DFT has Tm with its 4f shell in the core, so the edges leave out any 4f levels.", "By our own rule, a cell is partly crystallised if its cations' strongest Bragg peak is over half a perfect crystal's. Glassy ones have 0.15 to 0.4 of it, and some lie between.", "The hybrid's gaps of these glasses can miss those of real films by about 2 eV either way. Silica's is 9.9 eV against a measured 8.9 (Afanas'ev and Stesmans, 2000).", "The quick quench leaves defects in some films, such as molecules of water, or silicon with under four anions."], "this_stack": {"electron_barrier_ev": 3.049, "hole_barrier_ev": 0.71, "r2scan_gap_at_one_k_point_ev": 1.608}, "mean_of_all_stacks": {"electron_barrier_ev": 3.018, "hole_barrier_ev": 0.741, "percent_with_a_gap": 100.0}, "partly_crystallised": false, "strongest_bragg_peak_of_the_cations": 0.194, "closest_pair_across_without_hydrogen": {"atoms": "S–O", "angstrom": 2.77}, "hydrogens_on_no_anion": 0, "oxygens_with_two_or_more_hydrogens": 1, "quench_ps": 14.7, "structure_from_learned_potential": {"lattice_angstrom": [[11.0, 0.0, 0.0], [-5.5, 9.526, 0.0], [0.0, 0.0, 26.08]], "sites_fractional": [["Mo", 0.1743, 0.6624, 0.0507], ["S", 0.8399, 0.3289, 0.9909], ["S", 0.8397, 0.327, 0.1102], ["Mo", 0.3413, 0.9955, 0.0507], ["S", 0.0071, 0.6602, 0.9922], ["S", 0.0078, 0.6621, 0.1109], ["Mo", 0.1731, 0.1624, 0.0505], ["S", 0.84, 0.8291, 0.9912], ["S", 0.8394, 0.8294, 0.1101], ["Mo", 0.3404, 0.4955, 0.0493], ["S", 0.0063, 0.161, 0.9906], ["S", 0.0052, 0.1608, 0.1098], ["Mo", 0.5065, 0.8297, 0.0496], ["S", 0.1727, 0.4956, 0.9905], ["S", 0.1744, 0.4953, 0.1094], ["Mo", 0.5061, 0.3275, 0.0506], ["S", 0.1747, 0.9962, 0.992], ["S", 0.1741, 0.9962, 0.1103], ["Mo", 0.674, 0.6628, 0.0504], ["S", 0.3402, 0.3278, 0.9905], ["S", 0.3401, 0.3301, 0.1096], ["Mo", 0.8392, 0.9952, 0.0501], ["S", 0.5097, 0.6645, 0.9899], ["S", 0.5063, 0.663, 0.109], ["Mo", 0.6728, 0.1617, 0.0501], ["S", 0.339, 0.829, 0.9907], ["S", 0.3414, 0.8293, 0.11], ["Mo", 0.841, 0.4945, 0.0513], ["S", 0.5064, 0.1619, 0.9909], ["S", 0.5074, 0.1623, 0.1101], ["Mo", 0.0068, 0.8281, 0.051], ["S", 0.6747, 0.4948, 0.9919], ["S", 0.6728, 0.4955, 0.1102], ["Mo", 0.0063, 0.3276, 0.0502], ["S", 0.6735, 0.9958, 0.9901], ["S", 0.6724, 0.9952, 0.1094], ["O", 0.5797, 0.1218, 0.3383], ["Ta", 0.954, 0.7871, 0.8334], ["Tm", 0.4699, 0.0644, 0.4804], ["O", 0.8761, 0.1493, 0.5329], ["O", 0.4754, 0.3693, 0.5587], ["O", 0.1571, 0.8299, 0.686], ["O", 0.9555, 0.9573, 0.5168], ["O", 0.6543, 0.655, 0.697], ["O", 0.1953, 0.7748, 0.3299], ["O", 0.8142, 0.6354, 0.6177], ["O", 0.1443, 0.2679, 0.3462], ["Ta", 0.456, 0.7047, 0.4215], ["O", 0.1161, 0.3084, 0.8398], ["Tm", 0.0155, 0.2825, 0.2892], ["O", 0.8027, 0.2195, 0.633], ["O", 0.6411, 0.3597, 0.6379], ["O", 0.3038, 0.0409, 0.534], ["Ta", 0.64, 0.4302, 0.5167], ["Tm", 0.099, 0.4001, 0.4002], ["O", 0.4326, 0.1745, 0.4132], ["O", 0.2866, 0.8914, 0.441], ["O", 0.7038, 0.863, 0.5743], ["O", 0.6823, 0.1761, 0.4365], ["Tm", 0.2233, 0.8433, 0.601], ["O", 0.2611, 0.6185, 0.4211], ["Tm", 0.0831, 0.2147, 0.4923], ["O", 0.1233, 0.7991, 0.8079], ["O", 0.3057, 0.7017, 0.5397], ["Tm", 0.9858, 0.6129, 0.365], ["O", 0.5027, 0.8714, 0.3868], ["O", 0.9445, 0.8381, 0.7542], ["O", 0.1025, 0.6045, 0.6179], ["Tm", 0.5882, 0.5358, 0.6201], ["O", 0.3232, 0.7212, 0.7551], ["O", 0.7926, 0.8211, 0.8373], ["O", 0.8349, 0.5909, 0.8293], ["O", 0.2146, 0.1738, 0.7536], ["O", 0.9983, 0.8052, 0.904], ["O", 0.1591, 0.1622, 0.6527], ["Tm", 0.5881, 0.7451, 0.867], ["O", 0.2514, 0.3712, 0.4461], ["Tm", 0.6427, 0.3042, 0.3847], ["O", 0.4272, 0.3877, 0.6812], ["O", 0.7187, 0.2554, 0.7359], ["Tm", 0.7576, 0.8564, 0.7544], ["O", 0.1295, 0.0919, 0.433], ["O", 0.0231, 0.451, 0.3305], ["O", 0.7668, 0.5159, 0.3557], ["O", 0.6079, 0.5486, 0.877], ["Ta", 0.2141, 0.3101, 0.6977], ["O", 0.4126, 0.1004, 0.6384], ["O", 0.6187, 0.943, 0.7249], ["O", 0.7772, 0.9001, 0.4138], ["Tm", 0.2993, 0.2607, 0.3948], ["Tm", 0.8385, 0.461, 0.7686], ["O", 0.4521, 0.8811, 0.616], ["O", 0.324, 0.4522, 0.7574], ["O", 0.1629, 0.2577, 0.567], ["Ta", 0.5012, 0.7893, 0.5662], ["O", 0.5404, 0.7494, 0.4862], ["O", 0.5971, 0.4149, 0.7632], ["Tm", 0.8528, 0.3067, 0.4904], ["O", 0.9588, 0.7415, 0.4347], ["Tm", 0.2089, 0.491, 0.5821], ["Tm", 0.1326, 0.6357, 0.484], ["O", 0.9144, 0.5663, 0.6985], ["Tm", 0.9516, 0.0508, 0.6018], ["Tm", 0.5303, 0.2393, 0.7046], ["O", 0.0419, 0.2568, 0.7318], ["Tm", 0.8591, 0.4591, 0.6242], ["O", 0.2204, 0.06, 0.339], ["O", 0.6324, 0.4445, 0.4463], ["O", 0.0777, 0.0144, 0.8309], ["O", 0.0978, 0.3062, 0.2202], ["O", 0.9674, 0.4843, 0.4315], ["O", 0.5241, 0.6059, 0.3869], ["O", 0.0762, 0.4304, 0.5141], ["Ta", 0.4711, 0.9014, 0.769], ["O", 0.1962, 0.4535, 0.6647], ["Tm", 0.136, 0.6217, 0.7021], ["O", 0.5689, 0.9764, 0.5267], ["Tm", 0.188, 0.959, 0.755], ["Tm", 0.1276, 0.9254, 0.4744], ["Tm", 0.9809, 0.0221, 0.3692], ["O", 0.356, 0.6159, 0.8757], ["O", 0.0365, 0.9039, 0.6065], ["Tm", 0.5963, 0.1156, 0.5983], ["O", 0.8625, 0.9658, 0.6772], ["Tm", 0.7495, 0.6689, 0.4022], ["O", 0.8622, 0.0652, 0.7857], ["Tm", 0.362, 0.9738, 0.364], ["Ta", 0.5221, 0.5239, 0.7436], ["O", 0.415, 0.0363, 0.7567], ["Tm", 0.7122, 0.053, 0.3764], ["Tm", 0.8199, 0.1453, 0.7086], ["O", 0.4419, 0.6086, 0.5967], ["O", 0.0906, 0.765, 0.5319], ["O", 0.0459, 0.4998, 0.7719], ["O", 0.6773, 0.6128, 0.5318], ["Tm", 0.9342, 0.784, 0.6747], ["Tm", 0.8949, 0.7454, 0.549], ["O", 0.5587, 0.672, 0.7888], ["O", 0.6214, 0.241, 0.5297], ["O", 0.5414, 0.8975, 0.8322], ["Ta", 0.0571, 0.1545, 0.7986], ["O", 0.9047, 0.8043, 0.3394], ["Tm", 0.7596, 0.9526, 0.4958], ["O", 0.8648, 0.0854, 0.3204], ["O", 0.9352, 0.2012, 0.43], ["O", 0.8339, 0.4868, 0.5355], ["Tm", 0.3085, 0.1838, 0.5907], ["Tm", 0.2205, 0.5191, 0.8101], ["H", 0.2222, 0.7136, 0.3134], ["H", 0.14, 0.3161, 0.1874], ["H", 0.2156, 0.0697, 0.3026], ["H", 0.8675, 0.7814, 0.3053], ["H", 0.694, 0.5579, 0.859], ["H", 0.3161, 0.5784, 0.9089], ["H", 0.0661, 0.8938, 0.9187], ["H", 0.5974, 0.4971, 0.9082]]}, "structure_after_r2scan": {"lattice_angstrom": [[11.0, 0.0, 0.0], [-5.5, 9.526, 0.0], [0.0, 0.0, 26.08]], "sites_fractional": [["Mo", 0.2062, 0.6622, 0.0518], ["S", 0.8732, 0.329, 0.9919], ["S", 0.8731, 0.3276, 0.1119], ["Mo", 0.3731, 0.9956, 0.0516], ["S", 0.0394, 0.6613, 0.9923], ["S", 0.0401, 0.6623, 0.112], ["Mo", 0.2057, 0.1622, 0.0512], ["S", 0.8712, 0.8285, 0.9924], ["S", 0.8722, 0.8285, 0.1119], ["Mo", 0.3728, 0.4954, 0.0508], ["S", 0.0385, 0.1611, 0.9913], ["S", 0.0394, 0.161, 0.1114], ["Mo", 0.5392, 0.8295, 0.0512], ["S", 0.2043, 0.4944, 0.9919], ["S", 0.2066, 0.4948, 0.1112], ["Mo", 0.5395, 0.3288, 0.0517], ["S", 0.2059, 0.995, 0.9922], ["S", 0.206, 0.9959, 0.1113], ["Mo", 0.7062, 0.6623, 0.0518], ["S", 0.3732, 0.3286, 0.9912], ["S", 0.3723, 0.3292, 0.1111], ["Mo", 0.8724, 0.9951, 0.0518], ["S", 0.5409, 0.6639, 0.9909], ["S", 0.5385, 0.6622, 0.1108], ["Mo", 0.7062, 0.1624, 0.0515], ["S", 0.3719, 0.8288, 0.9914], ["S", 0.3733, 0.8292, 0.1115], ["Mo", 0.8738, 0.4951, 0.0523], ["S", 0.5396, 0.1624, 0.9917], ["S", 0.5395, 0.1623, 0.1115], ["Mo", 0.0385, 0.828, 0.0518], ["S", 0.7083, 0.4956, 0.9926], ["S", 0.7061, 0.4953, 0.1118], ["Mo", 0.0389, 0.3273, 0.0517], ["S", 0.7065, 0.996, 0.9914], ["S", 0.7055, 0.9954, 0.1114], ["O", 0.5799, 0.1198, 0.334], ["Ta", 0.9403, 0.7673, 0.8352], ["Tm", 0.4878, 0.1248, 0.4744], ["O", 0.8735, 0.1346, 0.5373], ["O", 0.5261, 0.4295, 0.5639], ["O", 0.1313, 0.818, 0.6874], ["O", 0.9647, 0.9679, 0.511], ["O", 0.6415, 0.6524, 0.6968], ["O", 0.1944, 0.8002, 0.3284], ["O", 0.7849, 0.6289, 0.6098], ["O", 0.1263, 0.2848, 0.3466], ["Ta", 0.3999, 0.6543, 0.4233], ["O", 0.11, 0.2959, 0.8377], ["Tm", 0.9832, 0.2796, 0.2909], ["O", 0.7803, 0.1415, 0.6357], ["O", 0.6394, 0.2974, 0.6447], ["O", 0.3218, 0.0958, 0.5323], ["Ta", 0.6722, 0.4671, 0.516], ["Tm", 0.0697, 0.4029, 0.402], ["O", 0.456, 0.2201, 0.3969], ["O", 0.3227, 0.9582, 0.4344], ["O", 0.6732, 0.8268, 0.5725], ["O", 0.6717, 0.1516, 0.4323], ["Tm", 0.217, 0.8984, 0.6099], ["O", 0.202, 0.6282, 0.4181], ["Tm", 0.0846, 0.2182, 0.4973], ["O", 0.1104, 0.7814, 0.8107], ["O", 0.28, 0.683, 0.5279], ["Tm", 0.995, 0.64, 0.3691], ["O", 0.463, 0.8079, 0.3776], ["O", 0.919, 0.8022, 0.7586], ["O", 0.0613, 0.5741, 0.6163], ["Tm", 0.5783, 0.6018, 0.6161], ["O", 0.3018, 0.701, 0.753], ["O", 0.7765, 0.8005, 0.8427], ["O", 0.8224, 0.571, 0.8352], ["O", 0.1951, 0.1555, 0.7438], ["O", 0.0053, 0.8127, 0.905], ["O", 0.1269, 0.1783, 0.6376], ["Tm", 0.5655, 0.7167, 0.8678], ["O", 0.27, 0.4367, 0.4367], ["Tm", 0.6843, 0.3234, 0.38], ["O", 0.4106, 0.3886, 0.6734], ["O", 0.697, 0.2367, 0.7434], ["Tm", 0.7413, 0.838, 0.7601], ["O", 0.1633, 0.1363, 0.4345], ["O", 0.9792, 0.4422, 0.3327], ["O", 0.7705, 0.5424, 0.3611], ["O", 0.595, 0.5282, 0.8808], ["Ta", 0.1923, 0.3026, 0.6918], ["O", 0.37, 0.0981, 0.6429], ["O", 0.5992, 0.9214, 0.7308], ["O", 0.7712, 0.8996, 0.4149], ["Tm", 0.3189, 0.3084, 0.3878], ["Tm", 0.8154, 0.4491, 0.7676], ["O", 0.4161, 0.8904, 0.605], ["O", 0.305, 0.4345, 0.7551], ["O", 0.2278, 0.3284, 0.5562], ["Ta", 0.463, 0.7942, 0.554], ["O", 0.5141, 0.7475, 0.4811], ["O", 0.5754, 0.4028, 0.7608], ["Tm", 0.8348, 0.279, 0.4898], ["O", 0.9873, 0.7402, 0.4433], ["Tm", 0.1903, 0.4945, 0.5796], ["Tm", 0.076, 0.621, 0.4879], ["O", 0.8848, 0.5542, 0.696], ["Tm", 0.8974, 0.0315, 0.6096], ["Tm", 0.5068, 0.2171, 0.7083], ["O", 0.0242, 0.2435, 0.7307], ["Tm", 0.8366, 0.4655, 0.6196], ["O", 0.2279, 0.1079, 0.3326], ["O", 0.6258, 0.399, 0.4518], ["O", 0.0698, 0.0013, 0.8251], ["O", 0.0704, 0.2986, 0.2194], ["O", 0.9085, 0.4493, 0.4315], ["O", 0.5094, 0.5824, 0.393], ["O", 0.0527, 0.4148, 0.511], ["Ta", 0.447, 0.8776, 0.7721], ["O", 0.1822, 0.4558, 0.666], ["Tm", 0.1104, 0.6078, 0.6981], ["O", 0.5712, 0.9896, 0.5242], ["Tm", 0.1693, 0.9432, 0.7566], ["Tm", 0.1521, 0.9533, 0.4734], ["Tm", 0.9814, 0.0551, 0.3788], ["O", 0.3352, 0.5811, 0.8755], ["O", 0.0068, 0.8976, 0.6116], ["Tm", 0.5924, 0.1144, 0.5991], ["O", 0.8434, 0.9403, 0.6862], ["Tm", 0.742, 0.6816, 0.4103], ["O", 0.8518, 0.0507, 0.7894], ["Tm", 0.3606, 0.0175, 0.3557], ["Ta", 0.5004, 0.51, 0.7393], ["O", 0.395, 0.0148, 0.7586], ["Tm", 0.6624, 0.0046, 0.3718], ["Tm", 0.7963, 0.1269, 0.7161], ["O", 0.4115, 0.6352, 0.5994], ["O", 0.1183, 0.8057, 0.536], ["O", 0.0217, 0.4833, 0.7678], ["O", 0.7168, 0.6548, 0.4981], ["Tm", 0.9033, 0.7673, 0.6759], ["Tm", 0.9114, 0.7665, 0.5454], ["O", 0.5411, 0.6506, 0.7893], ["O", 0.6564, 0.2732, 0.5364], ["O", 0.5086, 0.8663, 0.8364], ["Ta", 0.0485, 0.1447, 0.795], ["O", 0.9352, 0.8305, 0.3549], ["Tm", 0.7498, 0.937, 0.4955], ["O", 0.8472, 0.0817, 0.3251], ["O", 0.9408, 0.1932, 0.4347], ["O", 0.8653, 0.5311, 0.5329], ["Tm", 0.3401, 0.2418, 0.5907], ["Tm", 0.1997, 0.5053, 0.8061], ["H", 0.2489, 0.7531, 0.3273], ["H", 0.1543, 0.3525, 0.1999], ["H", 0.207, 0.1138, 0.2972], ["H", 0.9116, 0.8191, 0.3189], ["H", 0.682, 0.5357, 0.8637], ["H", 0.294, 0.5101, 0.9019], ["H", 0.0892, 0.9022, 0.9096], ["H", 0.557, 0.4512, 0.9046]]}, "definitions": "The barrier for holes is the channel's valence edge less the insulator's, and that for electrons is the insulator's conduction edge less the channel's. By our own rule, the glass's valence edge passes over one filled level for every 20 anions, which in oxides usually puts it 0.2 to 0.7 eV under the highest, and with nitrogen can put it further. Its conduction edge passes over up to as many empty levels that are spread over fewer than ten atoms.", "run_times": ["r²SCAN and HSE06 on the channel in our DFT code, 2 runs (3 to 12 atoms): 8 to 30 s each on 16 vCPUs (AMD EPYC, Intel Xeon).", "melt, quench and vibrations of the glass with PET-MAD, 6 runs (97 atoms): 732 to 1,465 s each on 4 vCPUs (AMD EPYC, Intel Xeon).", "r²SCAN relaxation of the glass in our DFT code, 6 runs (97 atoms): 130 to 481 s each on 16 vCPUs (AMD EPYC, Intel Xeon).", "levels of the glass in our DFT code, once with HSE06 and twice with dielectric-dependent PBE0, 6 runs (97 atoms): 181 to 296 s each on 16 vCPUs (AMD EPYC).", "melt and quench of the film with PET-MAD, 16 runs (120 atoms): 711 to 1,988 s each on 4 vCPUs (AMD EPYC, Intel Xeon).", "relaxation of the sheet on the film with PET-MAD and D3, 16 runs (156 atoms): 234 to 1,237 s each on 4 vCPUs (AMD EPYC, Intel Xeon).", "r²SCAN+rVV10 relaxation of the stack in our DFT code, 16 runs (156 atoms): 74 to 177 s each on 16 vCPUs (AMD EPYC, Intel Xeon)."]}